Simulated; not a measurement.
{"formula": "Cu3(P2O7)2", "space_group": "P2_1/c", "property": "electric field gradients and quadrupole couplings", "method": {"name": "r²SCAN", "program": "dft", "known_error": "In our tests on 74 crystals, none a known magnet or with a U, 83 quadrupole couplings lay typically 10% from the measured ones, but small ones can be far off, and in four salts with nearly degenerate d orbitals Fe's Mössbauer splittings were mostly 1.6 to 3 times too large."}, "notes": ["The gradients are for atoms at rest. Vzz is the tensor's principal value of largest size. A coupling is the size of eQVzz/h, for the isotope's tabulated quadrupole moment Q (Stone, IAEA, INDC(NDS)-0833, 2021). A site's number counts its element's sites in the structure's order.", "The gradients are those of the magnetic state, whose order, uneven filling of the orbitals or slight distortion can give a site a gradient or an asymmetry that the structure's symmetry forbids. Where it makes a site's atoms differ, the largest is given. An NQR line leaves out the hyperfine field of that order, which would split it.", "The remaining notes are on the crystal's structure and ground state.", "Without a U, r²SCAN can turn an insulating oxide or halide with moments into a metal.", "r²SCAN can give a metal moments that are too large, or that the real one lacks, and can choose the wrong order."], "caution": "Some of these results are doubtful; see the notes after them.", "structure": {"cell": {"a": 6.975, "b": 8.492, "c": 9.28, "beta": 110.31}, "sites": [["Cu", "2a", 0, 0, 0], ["Cu", "4e", 0.1937, 0.1324, 0.5138], ["P", "4e", 0.08, 0.728, 0.7987], ["P", "4e", 0.3921, 0, 0.2923], ["O", "4e", 0.0045, 0.1109, 0.6139], ["O", "4e", 0.0225, 0.2173, 0.8794], ["O", "4e", 0.0923, 0.6059, 0.3534], ["O", "4e", 0.2856, 0.0433, 0.1258], ["O", "4e", 0.3053, 0.6654, 0.8268], ["O", "4e", 0.3623, 0.1257, 0.4012], ["O", "4e", 0.3806, 0.0269, 0.6774]], "relaxed_in": "r²SCAN", "starting_structure": "a calculated one from the Materials Project"}, "values": {"sites": {"Cu1": {"Vzz_1e21_V_per_m2": -5.14, "asymmetry": 0.4, "Vzz_axis": "at 84° to its shortest bond (to O)", "isotope": "63Cu", "quadrupole_coupling_size_MHz": 27.3, "highest_NQR_line_MHz": 14.0}, "Cu2": {"Vzz_1e21_V_per_m2": -17.8, "asymmetry": 0.01, "Vzz_axis": "at 86° to its shortest bond (to O)", "isotope": "63Cu", "quadrupole_coupling_size_MHz": 94.8, "highest_NQR_line_MHz": 47.4}, "P1": {"Vzz_1e21_V_per_m2": 4.66, "asymmetry": 0.42}, "P2": {"Vzz_1e21_V_per_m2": 5.72, "asymmetry": 0.38}, "O1": {"Vzz_1e21_V_per_m2": 10.2, "asymmetry": 0.99, "isotope": "17O", "quadrupole_coupling_size_MHz": 6.34, "highest_NQR_line_MHz": 1.68}, "O2": {"Vzz_1e21_V_per_m2": -12.3, "asymmetry": 0.52, "isotope": "17O", "quadrupole_coupling_size_MHz": 7.62, "highest_NQR_line_MHz": 2.18}, "O3": {"Vzz_1e21_V_per_m2": 9.7, "asymmetry": 0.31, "isotope": "17O", "quadrupole_coupling_size_MHz": 6.0, "highest_NQR_line_MHz": 1.77}, "O4": {"Vzz_1e21_V_per_m2": 9.47, "asymmetry": 0.68, "isotope": "17O", "quadrupole_coupling_size_MHz": 5.86, "highest_NQR_line_MHz": 1.64}, "O5": {"Vzz_1e21_V_per_m2": 13.3, "asymmetry": 0.52, "isotope": "17O", "quadrupole_coupling_size_MHz": 8.26, "highest_NQR_line_MHz": 2.37}, "O6": {"Vzz_1e21_V_per_m2": 12.4, "asymmetry": 0.71, "isotope": "17O", "quadrupole_coupling_size_MHz": 7.68, "highest_NQR_line_MHz": 2.13}, "O7": {"Vzz_1e21_V_per_m2": 11.6, "asymmetry": 0.6, "isotope": "17O", "quadrupole_coupling_size_MHz": 7.21, "highest_NQR_line_MHz": 2.04}}}, "ground_state": {"method": "r²SCAN", "program": "dft", "energy_above_hull_meV_per_atom": 57, "magnetic_order": "ferromagnetic"}, "notes_on_the_results": {"notes": ["By Löwdin's projections, Cu1's d orbitals hold 9.05 electrons, and dxy + dx²−y² − (dxz + dyz)/2 − dz² is −0.31, with z along the axis of Vzz; Cu2's d orbitals hold 9.14 electrons, and dxy + dx²−y² − (dxz + dyz)/2 − dz² is −0.74, with z along the axis of Vzz. These counts move charge from anions to cations, so they compare only between sites with like neighbours, and to about 0.03 electron. A positive imbalance makes Vzz more positive, but uneven p orbitals, which aren't counted, often outweigh it.", "At P1, P2, O1, O2, O3, O4, O5, O6 and O7, a coarser mesh of k-points may change the gradient by up to a quarter, or by 0.04 × 10²¹ V/m² where it is small.", "Where the asymmetry is near 1, Vzz's sign and axis say little.", "The remaining notes are on the crystal's structure and ground state.", "Learned potentials relaxed some other structures of this formula and put them higher, and DFT didn't calculate them, so one may still be lower."]}, "run_times": {"this_property": ["r²SCAN single point with electric field gradients, 2 runs (42 atoms, spin-polarised): 2.7 min (120 k-points) and 4.8 min (192 k-points) on 16 vCPUs (AMD EPYC).", "r²SCAN single point (42 atoms, 180 k-points, spin-polarised): 4.2 min on 16 vCPUs (AMD EPYC).", "Together these used 3.1 vCPU-hours."]}}